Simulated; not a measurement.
{"material": "amorphous Sn₅₁Zn₄₉ oxide", "family": "amorphous oxide semiconductors", "design": {"base": "Zn", "second": "Sn", "second_percent": 51, "third": null, "third_percent": 0, "fourth": null, "fourth_percent": 0}, "nominal_atomic_percent": {"O": 60.16, "Sn": 20.32, "Zn": 19.52}, "method": "One cell of this glass, which learned potentials quenched from the melt and DFT then relaxed. One cell's values scatter about the glass's. Springs kept the hot anions from pairing. So fast a quench leaves more disorder than a real glass has, and the composition may really crystallise or unmix. VASP then calculated the cells in r²SCAN+rVV10 at one k-point, without spin. A cell counts as relaxed if no force is over 0.15 eV/Å. A learned potential proposes how the ions follow a strain or a field, and directions in which it slides are pinned. That can leave one cell's modulus a fifth too high. The moduli are Voigt's averages, an upper bound. Neighbours are counted within 1.32 times the cation's usual distance to its three nearest anions, and their means are over the cations. The mean bond length averages each kind of bond's median. The formation energy is from the elements' crystals and molecules, whose runs had their own cutoff and k-meshes, with no correction. The electrons' responses are plain r²SCAN's. ε∞ is from our DFT code, by perturbation theory on a 3×3×3 mesh, with the cells as VASP had relaxed them. The ions' part of κ is VASP's, with Born charges from a finite field at one k-point. The spectrum is VASP's, of independent electrons on a 3×3×3 mesh, with the empty bands raised by HSE06's shift. Tauc's line is fitted where α is 30,000 to 200,000 per cm, and no gap is given where it ends well below the cells' lowest transitions. The index is at 633 nm, from our DFT code's ε∞, with that spectrum's dispersion.", "check_against_measurements": {"summary": "Against measurements on dense films and bulk glasses of oxides and oxynitrides, this method's mean error, and its root-mean-square error in a change, were: density 1% low and 5% (45 cases); Young's modulus 18% low and 21% (29 cases); index 1% high and 3% (34 cases); dielectric constant κ 3% low and 37% (76 cases); Tauc gap 13% low and 23% (31 cases, and 1 with no value). Over amorphous materials of all sorts, they were 1% high and 2% for 50 bond lengths, and 1% high and 13% for 53 coordination numbers. No formation energy or thermal conductivity was compared. Those cases had ε∞ from VASP's finite field at one k-point, so the index and κ with our DFT code's ε∞ haven't been compared with measurements.", "properties": {"density": {"bar": "met", "least_change_taken_as_resolved": "12%"}, "Young's modulus": {"bar": "missed, with an error in a change of 21% (23% among films), against a bar of 11% and 64% for predicting no change", "least_change_taken_as_resolved": "26%"}, "refractive index": {"bar": "missed, with an error in a change of 4.1% among films, against a bar of 3.5% and 19% for predicting no change", "least_change_taken_as_resolved": "7%"}, "dielectric constant κ": {"bar": "missed, with an error in a change of 37% (45% among films), against a bar of 15% and 90% for predicting no change", "least_change_taken_as_resolved": "57%"}, "mean bond length": {"bar": "missed, with an error in a change of 2.7% among films, against a bar of 2% and 22% for predicting no change", "least_change_taken_as_resolved": "4%"}, "mean coordination number": {"bar": "missed, with an error in a change of 13% (15% among films), against a bar of 10% and 69% for predicting no change", "least_change_taken_as_resolved": "17%"}}}, "atoms_in_the_cell": {"O": 59, "Sn": 20, "Zn": 19}, "density_g_per_cm3": 6.164, "youngs_modulus_gpa": 121.008, "mean_coordination": 5.103, "mean_bond_length_angstrom": 2.036, "formation_energy_ev_per_atom": -1.7, "static_dielectric_constant": 13.093, "refractive_index": 2.105, "bulk_modulus_gpa": 105.916, "shear_modulus_gpa": 46.201, "electronic_dielectric_constant": 4.197, "hse06_gap_between_levels_at_gamma_ev": 2.373, "failures": [], "structure_from_the_learned_potential": {"cubic_cell_side_angstrom": 10.72, "positions_angstrom": {"O": [[8.234, 2.943, 4.097], [3.972, 7.928, 0.207], [5.477, 8.902, 8.786], [5.373, 2.557, 4.73], [1.265, 1.078, 2.171], [1.086, 6.58, 2.84], [6.291, 4.714, 2.728], [9.007, 9.678, 0.029], [4.411, 8.716, 5.976], [7.821, 10.44, 7.851], [6.645, 1.689, 2.037], [8.72, 10.25, 2.859], [10.429, 3.812, 6.05], [9.44, 6.837, 0.475], [5.597, 10.2, 3.823], [7.347, 7.689, 3.099], [7.977, 0.362, 5.191], [3.971, 0.265, 1.692], [0.224, 1.033, 10.18], [5.018, 0.63, 6.941], [6.515, 6.682, 10.614], [3.102, 10.598, 9.405], [10.322, 1.26, 7.69], [6.612, 9.483, 1.063], [9.275, 4.692, 8.581], [0.29, 1.346, 4.697], [10.638, 8.63, 6.055], [1.009, 3.724, 2.386], [8.055, 1.369, 10.156], [2.593, 2.085, 7.741], [3.173, 7.692, 8.075], [7.717, 5.444, 5.746], [0.234, 9.546, 8.914], [4.964, 5.781, 4.929], [1.376, 8.68, 1.067], [3.621, 8.391, 2.796], [7.611, 8.247, 5.867], [9.291, 1.978, 1.866], [4.551, 3.762, 7.188], [1.397, 5.961, 0.207], [3.67, 2.855, 2.659], [2.348, 2.811, 10.613], [2.087, 10.144, 7.001], [1.899, 4.61, 8.24], [10.342, 4.082, 0.151], [2.168, 6.382, 5.661], [5.491, 6.254, 7.638], [7.373, 2.865, 7.551], [4.944, 2.385, 9.792], [3.765, 5.548, 2.006], [2.565, 3.421, 5.161], [9.084, 4.95, 2.737], [1.591, 9.361, 4.107], [4.248, 5.145, 10.016], [3.24, 0.863, 4.512], [8.201, 7.297, 8.383], [0.171, 6.733, 7.878], [10.025, 6.413, 4.978], [7.256, 4.094, 0.197]], "Sn": [[3.529, 3.563, 8.952], [4.019, 9.764, 7.747], [7.725, 3.474, 2.046], [3.942, 2.142, 6.127], [0.456, 2.375, 0.85], [1.891, 2.274, 3.667], [7.37, 9.359, 4.22], [0.934, 7.551, 4.594], [9.201, 4.578, 4.75], [7.867, 0.26, 1.093], [9.218, 1.211, 3.881], [9.278, 0.109, 9.069], [4.037, 6.789, 6.349], [9.191, 7.169, 6.703], [2.653, 7.175, 1.495], [1.417, 0.639, 8.563], [0.34, 5.283, 9.25], [10.602, 5.548, 1.584], [4.969, 1.304, 3.179], [4.854, 7.043, 9.409]], "Zn": [[2.07, 10.052, 2.158], [6.825, 2.722, 9.498], [4.844, 9.172, 1.496], [0.766, 10.409, 5.582], [7.662, 7.82, 1.093], [5.576, 5.233, 0.904], [6.647, 6.244, 4.108], [9.372, 3.017, 7.561], [6.979, 1.085, 6.761], [10.572, 8.573, 10.715], [3.911, 1.091, 10.703], [3.715, 9.509, 4.382], [2.923, 4.068, 1.212], [1.486, 4.564, 6.318], [6.35, 4.508, 6.869], [1.265, 8.312, 7.792], [4.501, 4.366, 3.716], [7.052, 8.715, 7.768], [8.089, 5.801, 9.753]]}}, "structure_relaxed_by_dft": {"cubic_cell_side_angstrom": 10.71, "positions_angstrom": {"O": [[8.21, 2.942, 4.097], [3.974, 7.927, 0.219], [5.471, 8.904, 8.79], [5.375, 2.558, 4.731], [1.258, 1.08, 2.167], [1.089, 6.575, 2.84], [6.286, 4.71, 2.729], [9.017, 9.672, 0.044], [4.417, 8.708, 5.974], [7.805, 10.434, 7.859], [6.639, 1.684, 2.039], [8.711, 10.245, 2.865], [10.426, 3.796, 6.027], [9.446, 6.826, 0.473], [5.591, 10.192, 3.822], [7.357, 7.691, 3.09], [7.972, 0.365, 5.198], [3.961, 0.257, 1.699], [0.218, 1.046, 10.15], [5.009, 0.633, 6.928], [6.512, 6.677, 10.603], [3.097, 10.588, 9.399], [10.315, 1.243, 7.659], [6.605, 9.483, 1.04], [9.268, 4.674, 8.563], [0.284, 1.352, 4.683], [10.608, 8.625, 6.046], [1.006, 3.726, 2.387], [8.05, 1.367, 10.143], [2.59, 2.079, 7.731], [3.171, 7.672, 8.079], [7.723, 5.454, 5.747], [0.236, 9.528, 8.902], [4.972, 5.768, 4.937], [1.38, 8.675, 1.064], [3.621, 8.366, 2.816], [7.604, 8.243, 5.864], [9.283, 1.978, 1.866], [4.534, 3.778, 7.18], [1.409, 5.944, 0.211], [3.665, 2.85, 2.648], [2.345, 2.794, 10.603], [2.09, 10.127, 6.988], [1.889, 4.593, 8.238], [10.33, 4.075, 0.151], [2.175, 6.392, 5.658], [5.504, 6.256, 7.642], [7.362, 2.871, 7.533], [4.936, 2.377, 9.774], [3.768, 5.543, 2.011], [2.564, 3.433, 5.15], [9.08, 4.934, 2.728], [1.571, 9.365, 4.1], [4.239, 5.141, 10.009], [3.23, 0.867, 4.512], [8.209, 7.294, 8.383], [0.173, 6.713, 7.859], [10.026, 6.399, 4.962], [7.246, 4.093, 0.188]], "Sn": [[3.524, 3.56, 8.945], [4.018, 9.761, 7.745], [7.714, 3.472, 2.035], [3.934, 2.151, 6.121], [0.449, 2.369, 0.847], [1.887, 2.277, 3.662], [7.358, 9.355, 4.222], [0.933, 7.55, 4.587], [9.188, 4.572, 4.742], [7.866, 0.261, 1.09], [9.2, 1.22, 3.883], [9.276, 0.1, 9.062], [4.045, 6.782, 6.352], [9.177, 7.151, 6.688], [2.654, 7.168, 1.497], [1.416, 0.63, 8.547], [0.334, 5.28, 9.246], [10.601, 5.535, 1.589], [4.964, 1.305, 3.178], [4.849, 7.042, 9.409]], "Zn": [[2.067, 10.044, 2.166], [6.817, 2.72, 9.477], [4.853, 9.16, 1.523], [0.74, 10.41, 5.59], [7.667, 7.819, 1.076], [5.567, 5.238, 0.911], [6.638, 6.248, 4.089], [9.366, 2.998, 7.543], [6.963, 1.086, 6.763], [10.57, 8.545, 10.701], [3.892, 1.098, 10.707], [3.693, 9.507, 4.392], [2.925, 4.068, 1.203], [1.482, 4.574, 6.311], [6.345, 4.518, 6.857], [1.267, 8.291, 7.776], [4.494, 4.359, 3.716], [7.043, 8.701, 7.768], [8.07, 5.772, 9.735]]}}, "run_times": ["r²SCAN response to a field in our DFT code, 4 runs (98 to 100 atoms): 26 to 33 s each on one H100."]}